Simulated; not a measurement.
{"conductor": "W (bcc)", "boundary": "Σ19 (116)[1-10] symmetric tilt boundary", "disorientation_deg": 26.5, "guest": "F", "series": ["The resistance that guests add to the Σ19 (116)[1-10] symmetric tilt boundary of W (bcc)", "The resistance that F adds to conductors' grain boundaries"], "method": "Landauer transmission at zero bias between two semi-infinite perfect crystals, from plane-wave PAW DFT in our DFT code, in r²SCAN, PBEsol, LAK (the meta-GGA of Lebeda, Aschebrock and Kümmel) and PBEsol+SOC (with spin–orbit coupling), all on one structure. The junction's potential comes from a slab of 96 atoms, with about 15 Å or more of each crystal, k-points that span 38 Å or more, a Gaussian smearing of 0.1 eV and no search for lower electronic states. Each crystal's potential comes from a bulk run of its own. The plane waves fade out smoothly around 570 eV in r²SCAN, 510 eV in PBEsol, 570 eV in LAK and 510 eV in PBEsol+SOC. The conductance per area, G, is averaged over the electrons' energies at 300 K, with the atoms at rest, and is summed over 900 inequivalent k-points in r²SCAN, which the program refined. With G₁ and G₂ the perfect crystals' ballistic conductances, the specific resistance is 1/G − (1/G₁ + 1/G₂)/2, a formula that takes the arriving electrons' directions to be randomised. 1 fΩ m² is 10⁻¹⁵ Ω m². Those sizes and methods are of the cell with 3.23 guests per nm². The clean boundary has the same cutoffs, in its own repeat.", "structure_found_by": "The clean boundary is flat, ordered and at 0 K. 2,143 trials on interatomic potentials, ranked by the learned potential PET-MAD, proposed its forms. r²SCAN relaxed the best in a periodic bicrystal, whose boundaries are about 13 Å apart, and this is the lowest that ended soundly, or the simplest that ties with it. It was then set between two perfect crystals at r²SCAN's lattice, which were held at the offset of that bicrystal's grains, and r²SCAN relaxed the 19 Å between them again, in a slab with about 7 Å or more of each. At 1.62 guests per nm², a learned potential proposed the guest's sites, r²SCAN relaxed 12 of them, and the lowest sound one was taken. Each denser cell starts from that site in a smaller repeat, with no new search, so it needn't be the lowest form at its coverage, and whether it would form wasn't calculated. Every cell was relaxed as a bicrystal with guests at one of its two boundaries, whose grains could part and slide, and then between perfect crystals as the clean one was. The guests are an ordered array, and not a random one. The dilute guest had no moment over 0.1 μB, so no cell has spin.", "tests": "On 15 ordered grain boundaries in 11 conductors, 25 Å of each crystal in the slab changed the resistance by at most 0.5%. Relaxing a region about 10 Å thicker around each of those boundaries changed its resistance by at most 2%. As a second code, SIESTA with TBtrans repeated 200 of our smaller ordered boundaries in PBEsol, on the same structures and by the same formula. Of those, 95 had a guest, and 183 were drawn at random. It gave no result on 2 more. Our DFT code's whole resistance differed from SIESTA's by a median 1.3%, and by at most 20%. In seven null tests, in which the guest was the host's own atom in a shaken supercell, the resistance came within 1.5% of the clean boundary's, and our margin for a real change is twice that. Without the refined run, what the guests add in the main method moved by a median 0.2% of the clean boundary's resistance, and by at most 3%, in 51 cells of 19 cases. A null test at copper's coherent twin was then 3.6% off, so without that run the margin is 7% at a boundary that reflects under a tenth.", "lab_check": "We found no usable measurement of what a known amount of an impurity adds to a boundary's resistance. On elemental metals' clean boundaries this method missed its lab check, as in earlier studies, since real polycrystals resisted up to several times as much.", "the_dilute_site": {"about": "In r²SCAN, PBEsol and RPBE, on r²SCAN's structures, scaled to each method's lattice, at a fixed length and at 0 K. A negative energy favours the boundary over the guest's lowest site in the bulk. In 20 tests, twice the area moved such an energy by about 0.04 eV on average (3 to 6% of the mean size), and by 0.2 eV at most. The lab check above isn't of these energies.", "sort": "an added atom", "distance_from_the_boundary's_plane_A": 0.5}, "by_coverage": [{"guests_per_nm2": 1.62, "guests'_spacing_along_their_rows_and_between_those_A": [8.2, 7.5], "doubts": ["Some of these results are doubtful; see the notes after them."], "results": {"r²SCAN": {"specific_resistance_fOhm_m2": 1.4, "conductance_per_fOhm_m2": 0.3946, "perfect_crystal's_ballistic_conductance_per_fOhm_m2": 0.878, "percent_of_channels_reflected": 55.1, "program's_estimate_of_the_k_sum's_error_in_the_conductance_percent": 0.7}, "PBEsol": {"specific_resistance_fOhm_m2": 1.29, "conductance_per_fOhm_m2": 0.4286, "perfect_crystal's_ballistic_conductance_per_fOhm_m2": 0.959, "percent_of_channels_reflected": 55.3, "program's_estimate_of_the_k_sum's_error_in_the_conductance_percent": 0.7}, "LAK": {"specific_resistance_fOhm_m2": 1.58, "conductance_per_fOhm_m2": 0.3486, "perfect_crystal's_ballistic_conductance_per_fOhm_m2": 0.774, "percent_of_channels_reflected": 55.0, "program's_estimate_of_the_k_sum's_error_in_the_conductance_percent": 0.7}, "PBEsol+SOC": {"specific_resistance_fOhm_m2": 1.65, "conductance_per_fOhm_m2": 0.3468, "perfect_crystal's_ballistic_conductance_per_fOhm_m2": 0.813, "percent_of_channels_reflected": 57.4, "program's_estimate_of_the_k_sum's_error_in_the_conductance_percent": 0.8}}, "clean_boundary's_specific_resistance_fOhm_m2": {"r²SCAN": 1.3, "PBEsol": 1.18, "LAK": 1.57, "PBEsol+SOC": 1.42}, "added_resistance_fOhm_m2": {"r²SCAN": 0.09, "PBEsol": 0.11, "LAK": 0.01, "PBEsol+SOC": 0.23}, "added_as_percent_of_the_clean": {"r²SCAN": 7, "PBEsol": 9, "LAK": 0, "PBEsol+SOC": 16}, "agreement": "The change is within our margin of 3% in some of the methods.", "in_r²SCAN": {"guest's_neighbours_within_1.25_times_its_shortest_bonds_A": {"W": [2.2, 2.33, 2.34, 2.37]}, "widening_over_the_clean_boundary_A": 0.06, "grains'_slide_from_the_start_A": 0.06, "largest_change_in_a_distance_under_3.5_A_from_the_start_A": 0.03, "guest's_Bader_charge_e": -0.83}, "notes_on_the_results": {"doubts": ["The methods differ by more than twofold on what the guest adds, so its size is unsettled.", "In r²SCAN and PBEsol and LAK and PBEsol+SOC this cell or the clean one lacks the second, refined self-consistent run, so their difference is less sure.", "In the transmission's longer slab r²SCAN leaves a force of 0.10 eV/Å on a relaxed atom."]}}, {"guests_per_nm2": 3.23, "guests'_spacing_along_their_rows_and_between_those_A": [4.5, 6.9], "doubts": ["Some of these results are doubtful; see the notes after them."], "results": {"r²SCAN": {"specific_resistance_fOhm_m2": 1.23, "conductance_per_fOhm_m2": 0.4227, "perfect_crystal's_ballistic_conductance_per_fOhm_m2": 0.877, "percent_of_channels_reflected": 51.8, "program's_estimate_of_the_k_sum's_error_in_the_conductance_percent": 0.9}, "PBEsol": {"specific_resistance_fOhm_m2": 1.18, "conductance_per_fOhm_m2": 0.4489, "perfect_crystal's_ballistic_conductance_per_fOhm_m2": 0.958, "percent_of_channels_reflected": 53.2, "program's_estimate_of_the_k_sum's_error_in_the_conductance_percent": 1.0}, "LAK": {"specific_resistance_fOhm_m2": 1.37, "conductance_per_fOhm_m2": 0.3749, "perfect_crystal's_ballistic_conductance_per_fOhm_m2": 0.772, "percent_of_channels_reflected": 51.5, "program's_estimate_of_the_k_sum's_error_in_the_conductance_percent": 0.9}, "PBEsol+SOC": {"specific_resistance_fOhm_m2": 1.45, "conductance_per_fOhm_m2": 0.373, "perfect_crystal's_ballistic_conductance_per_fOhm_m2": 0.812, "percent_of_channels_reflected": 54.0, "program's_estimate_of_the_k_sum's_error_in_the_conductance_percent": 0.8}}, "clean_boundary's_specific_resistance_fOhm_m2": {"r²SCAN": 1.3, "PBEsol": 1.18, "LAK": 1.57, "PBEsol+SOC": 1.42}, "added_resistance_fOhm_m2": {"r²SCAN": -0.08, "PBEsol": 0.0, "LAK": -0.2, "PBEsol+SOC": 0.03}, "added_as_percent_of_the_clean": {"r²SCAN": -6, "PBEsol": 0, "LAK": -13, "PBEsol+SOC": 2}, "agreement": "The change is within our margin of 3% in some of the methods.", "in_r²SCAN": {"guest's_neighbours_within_1.25_times_its_shortest_bonds_A": {"W": [2.15, 2.15, 2.23, 2.24]}, "widening_over_the_clean_boundary_A": 0.26, "grains'_slide_from_the_start_A": 0.43, "largest_change_in_a_distance_under_3.5_A_from_the_start_A": 1.11, "guest's_Bader_charge_e": -0.82}, "notes_on_the_results": {"doubts": ["From its start at the searched site the grains slid by 0.4 Å, and neighbours' distances changed by up to 1.1 Å. So the boundary has changed its form, and the added resistance includes that.", "The methods differ by more than twofold on what the guest adds, so its size is unsettled.", "In r²SCAN and PBEsol and LAK and PBEsol+SOC this cell or the clean one lacks the second, refined self-consistent run, so their difference is less sure.", "In the transmission's longer slab r²SCAN leaves a force of 0.11 eV/Å on a relaxed atom."]}}], "the_boundary": {"about": "In r²SCAN, for the clean boundary in the periodic bicrystal. A bond joins atoms within 3.83 Å. An atom is disturbed if its neighbours lie, as a root mean square, over a tenth of the shortest bond from their places in either grain.", "lattice_constants_A": [3.169, 3.169, 3.169], "energy_J_m2": 2.741, "excess_volume_A3_per_A2": 0.34, "repeat's_area_A2": 31.0, "the_boundary's_plane_is": "no mirror or glide plane", "disturbed_atoms_per_nm2": 32.3, "net_bonds_missing_per_nm2": 12.9, "shortest_distances_A": {"bicrystal": {"W–W": 2.58}, "bulk": {"W–W": 2.74}}}, "structure_at_3.23_guests_per_nm2": {"guest's_place_among_the_atoms_between_counted_from_0": 16, "repeat_in_the_plane_A": [[4.4816, 0.0, 0.0], [0.0, 6.9066, 0.0]], "lower_crystal": {"fills_the_heights_below_A": 3.522, "vectors_A": [[-4.4816, 0.0, 0.0], [0.0, -6.9066, 0.0], [2.2408, 2.181, 0.5141]], "atoms_A": [["W", 1.137, 1.125, 6.35]]}, "atoms_between_A": [["W", 3.378, 4.037, 3.779], ["W", 1.137, 6.218, 4.286], ["W", 3.377, 1.484, 4.811], ["W", 1.138, 3.674, 5.313], ["W", 3.379, 5.852, 5.842], ["W", 1.133, 1.122, 6.353], ["W", 3.377, 3.308, 6.853], ["W", 1.138, 5.494, 7.362], ["W", 3.372, 0.758, 7.907], ["W", 1.134, 2.957, 8.367], ["W", 3.382, 5.126, 8.92], ["W", 1.119, 0.367, 9.464], ["W", 3.371, 2.595, 9.9], ["W", 1.196, 4.72, 10.395], ["W", 3.255, 0.053, 11.158], ["W", 1.09, 2.228, 11.331], ["F", 4.412, 5.267, 12.047], ["W", 3.289, 2.192, 12.768], ["W", 1.121, 0.032, 12.916], ["W", 3.163, 4.68, 13.7], ["W", 1.001, 2.557, 14.199], ["W", 3.247, 0.328, 14.63], ["W", 0.983, 5.087, 15.171], ["W", 3.234, 2.916, 15.728], ["W", 0.994, 0.713, 16.191], ["W", 3.229, 5.45, 16.73], ["W", 0.99, 3.264, 17.245], ["W", 3.234, 1.075, 17.744], ["W", 0.988, 5.804, 18.253], ["W", 3.229, 3.626, 18.782], ["W", 0.99, 1.438, 19.288], ["W", 3.229, 6.168, 19.805], ["W", 0.989, 3.987, 20.318], ["W", 3.23, 1.804, 20.834], ["W", 0.989, 6.531, 21.344], ["W", 3.229, 4.347, 21.863], ["W", 0.988, 2.166, 22.38], ["W", 3.229, 6.892, 22.892]], "upper_crystal": {"fills_the_heights_above_A": 23.146, "vectors_A": [[4.4816, 0.0, 0.0], [0.0, 6.9066, 0.0], [-2.2408, -2.181, 0.5141]], "atoms_A": [["W", 3.23, 6.161, 19.805]]}}, "run_times": ["r²SCAN relaxation between two leads, in our DFT code (65 atoms): 14 s on one H200.", "r²SCAN relaxation of a bicrystal and its third vector, in our DFT code, 2 runs (100 to 101 atoms): 79 to 134 s each on 32 vCPUs (AMD EPYC).", "r²SCAN relaxation between two leads, in our DFT code, 2 runs (66 to 131 atoms): 173 to 395 s each on 32 vCPUs (AMD EPYC, AMD EPYC 9755).", "r²SCAN transmission in our DFT code, 2 runs (96 to 191 atoms): 131 to 386 s each on one H100.", "PBEsol transmission in our DFT code, 2 runs (96 to 191 atoms): 127 to 339 s each on one H100.", "LAK transmission in our DFT code, 2 runs (96 to 191 atoms): 141 to 402 s each on one H100.", "PBEsol+SOC transmission in our DFT code, 3 runs (95 to 191 atoms): 414 to 2,676 s each on one H100.", "r²SCAN transmission in our DFT code (95 atoms): 756 s on 32 vCPUs (AMD EPYC).", "PBEsol transmission in our DFT code (95 atoms): 1,040 s on 32 vCPUs (AMD EPYC).", "LAK transmission in our DFT code (95 atoms): 3,139 s on 32 vCPUs (Intel Xeon).", "r²SCAN relaxation of a bicrystal and its third vector, in our DFT code, 2 runs (50 to 51 atoms): 107 to 203 s each on 16 vCPUs (AMD EPYC, AMD EPYC 9755)."]}